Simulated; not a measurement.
{"formula": "BaSi7N10", "space_group": "Pc", "property": "band gap under pressure", "method": {"name": "r²SCAN, from cells of slightly less and more volume with the shape and atoms relaxed, at 0 K", "program": "dft", "known_error": "In our tests of r²SCAN on nine mostly stiff crystals without moments, the gap's dE/d ln V was on average 1.0 eV from the measured one and its dE/dP 7 meV per GPa, though a soft crystal's error per GPa can be many times that."}, "notes": ["The remaining notes are on the crystal's structure and ground state.", "The gap in r²SCAN is typically 20 to 30% too narrow, by our tests."], "values": {"gap_slope_with_pressure_meV_per_GPa": 6.8, "gap_slope_with_log_volume_eV": -1.19, "least_direct_gap_slope_with_log_volume_eV": -2.1, "hydrostatic_bulk_modulus_GPa": 176}, "structure": {"cell": {"a": 6.873, "b": 6.718, "c": 9.626, "beta": 106.22}, "sites": [["Ba", "2a", 0.0003, 0.0947, 0.0009], ["Si", "2a", 0.1103, 0.3759, 0.3648], ["Si", "2a", 0.2932, 0.3655, 0.6798], ["Si", "2a", 0.4202, 0.0269, 0.3442], ["Si", "2a", 0.476, 0.3713, 0.9851], ["Si", "2a", 0.603, 0.0276, 0.6563], ["Si", "2a", 0.6635, 0.3814, 0.2888], ["Si", "2a", 0.8508, 0.3939, 0.5996], ["N", "2a", 0.0718, 0.3885, 0.5407], ["N", "2a", 0.2154, 0.159, 0.3417], ["N", "2a", 0.2559, 0.4156, 0.8487], ["N", "2a", 0.3913, 0.1324, 0.6963], ["N", "2a", 0.4616, 0.4629, 0.1487], ["N", "2a", 0.5137, 0.1171, 0.0003], ["N", "2a", 0.6379, 0.1307, 0.307], ["N", "2a", 0.6744, 0.4996, 0.9486], ["N", "2a", 0.8009, 0.1678, 0.6546], ["N", "2a", 0.881, 0.4223, 0.2352]], "relaxed_in": "r²SCAN", "starting_structure": "a calculated one from the Materials Project"}, "ground_state": {"method": "r²SCAN", "program": "dft", "energy_above_hull_meV_per_atom": 0, "band_gap_eV": 4.48, "magnetic_order": "none"}, "notes_on_the_results": {"notes": ["With 2% less and more volume (steps of 0.02 in ln V), and the shape and atoms relaxed, the pressure changes by +3.62 and −3.40 GPa, which is a bulk modulus of 176 GPa. Each 1% of volume changes a by 0.32%, b by 0.33% and c by 0.32%, and the angles too.", "The r²SCAN gap changes by +24 meV when squeezed and by −24 meV when stretched, so dE/d ln V is −1.19 eV and dE/dP is 6.8 meV per GPa.", "The least direct gap changes by +42 meV when squeezed and by −42 meV when stretched, so its dE/d ln V is −2.10 eV and its dE/dP is 12.0 meV per GPa."]}, "run_times": {"this_property": ["r²SCAN relaxation in a fixed cell, 7 runs (36 atoms, 90 k-points): from 35 s (2 steps) to 69 s (5 steps) on 16 vCPUs, summing to 6.1 min.", "r²SCAN single point with band energies, 3 runs (36 atoms, 24 k-points, bands at 36 k-points): 21 s each on 16 vCPUs (AMD EPYC), summing to 63 s.", "Together these used 1.9 vCPU-hours."]}}